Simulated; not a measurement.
{"formula": "NdIrH6", "space_group": "R-3m", "property": "relaxed structure and formation energy", "method": {"name": "r²SCAN", "program": "our DFT code", "known_error": "On compounds of trivalent lanthanides with 4f in the core in our tests, it missed measured volumes by 1.5% and five formation enthalpies by 0.1 eV per atom on average. Its competing phases and elements may have used any of our builds. Put on one zero, their energies agreed within 0.13 meV per atom in nine of ten, but about one magnetic run in fifty ended in another state."}, "notes": ["A learned potential took the relaxation's first steps, and DFT finished it. No distortion of lower symmetry was looked for, except any that an order of spins or orbitals brings, so the crystal may be unstable against one.", "The values with spin–orbit coupling rest on a further run, with no atom moved. All the others leave it out.", "The hull is built from a list of measured and predicted phases of these elements, in the same method. Most of those were relaxed by a learned potential and then loosely by DFT, which in a few left the potential's cell as it was.", "The formation energy leaves out zero-point energy, which matters with so much hydrogen.", "The formation energy is relative to double hcp Nd, fcc Ir and H₂ molecules.", "Our list of phases has no other structure of this formula, so none was compared.", "Nd is calculated as trivalent, with its 4f electrons held in the core, so their moment and levels are left out. Its PAW file is pslibrary's, regenerated with an added f projector that was set by agreement with VASP.", "Holding 4f in the core leaves false steps in formation energy from one lanthanide to the next. The energy above the hull mostly cancels these steps. A frozen 4f shell overstates the lanthanides' contraction. In our r²SCAN tests against measured cells, insulators' volumes were typically 2% too large with Pr or Nd and 1 to 2% too small with Dy to Tm, against 0.5% too large with Y, La or Lu.", "The gap in r²SCAN is usually too narrow, but the 4f levels that are left out, above all Pr's and Tb's, can really lie inside a wide gap, and make the real one narrower still.", "With spin–orbit coupling a gap in r²SCAN is usually too narrow, so it needn't be nearer the real one than the gap without.", "Its values with spin–orbit coupling are our DFT code's without it, plus the changes that VASP finds in r²SCAN, since our DFT code can't add it with our PAW files that hold 4f electrons in the core."], "structure": {"cell": {"a": 4.585, "c": 11.847}, "sites": [["Nd", "3a", 0, 0, 0], ["Ir", "3b", 0, 0, 0.5], ["H", "18h", 0.1596, 0.8404, 0.2431]], "relaxed_in": "r²SCAN", "before_relaxation": {"source": "a calculated one from the Alexandria database", "space_group": "R-3m", "cell": {"a": 4.567, "c": 11.739}, "sites": [["Nd", "3a", 0, 0, 0], ["Ir", "3b", 0, 0, 0.5], ["H", "18h", 0.156, 0.844, 0.2437]]}}, "values": {"formation_energy_eV_per_atom": -0.56, "energy_above_hull_meV_per_atom": 0, "band_gap_eV": 2.62, "gap_is_direct": false, "least_direct_gap_eV": 3.27, "density_g_per_cm3": 7.91, "volume_Å3_per_atom": 8.99, "magnetic_order_without_4f_moments": "none", "formation_energy_with_spin_orbit_eV_per_atom": -0.55, "band_gap_with_spin_orbit_eV": 2.31, "least_direct_gap_with_spin_orbit_eV": 3.03, "dimensions_of_bonding": 3, "is_polar": false, "nearest_neighbours_Å": {"Ir–H": 1.65, "Nd–H": 2.53}, "neighbours": {"Nd": "12 H at 2.53 Å and 6 Ir at 3.30 Å", "Ir": "6 H at 1.65 Å and 6 Nd at 3.30 Å [IrH₆ octahedron]", "H": "1 Ir at 1.65 Å and 2 Nd at 2.53 Å"}, "lowest_mixture_of_other_formulas": [{"formula": "NdIrH5", "space_group": "Immm", "share_of_atoms": 0.875, "formation_energy_eV_per_atom": -0.558, "structure_is_from": "Alexandria"}, {"formula": "H2", "share_of_atoms": 0.125}], "energy_above_that_mixture_meV_per_atom": -71}, "notes_on_the_results": {"notes": ["Through its 12 H, Nd shares edges with 6 Nd and 6 Ir. Through its 6 H, Ir shares edges with 6 Nd.", "The relaxed crystal is itself among the listed phases, one from Alexandria.", "No moments survive from a start with parallel spins.", "The band gap is indirect, from Γ to a point near k = (0, 0.35, 0.52). The least direct gap lies at a point near k = (0, 0.31, 0.56). Here k is in the reciprocal axes of the conventional cell.", "In VASP's r²SCAN, the gap with spin–orbit coupling is 2.33 eV, against 2.63 eV without it. Its band edges weren't searched for again with spin–orbit coupling, so its gap with that may be too wide."]}, "run_times": {"relaxation_and_ground_state": ["The learned potential PET-OMat, first guess at the structure, which DFT may not use (8 atoms): 7 s on 4 vCPUs (AMD EPYC).", "Our DFT code, r²SCAN single point, 2 runs (8 atoms): 8 s (5×5×5 k-mesh, spin-polarised) and 8 s (8×8×8 k-mesh) on 4 vCPUs (Intel Xeon).", "Our DFT code, r²SCAN relaxation (8 atoms, 5×5×5 k-mesh, 7 steps): 14 s on 4 vCPUs (Intel Xeon).", "Our DFT code, r²SCAN single point with band energies, 3 runs (8 atoms, 5×5×5 k-mesh): from 7 s (bands at 42 k-points) to 11 s (bands at 101 k-points) on 4 vCPUs (Intel Xeon), summing to 26 s."]}}